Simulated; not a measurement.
{"fragment": "SiH2CH3", "formula": "SiCH5", "covered_by": "CH3O*, 12 in the cell, or 7.8 a nm²", "face": "NbSi₂(10-12)", "about": "Part of a network of reactions for the thermal atomic layer deposition of NbSi2 on itself. The slab was cut from the crystal at rev-vdW-DF2's lattice (a = 4.810, c = 6.607 Å), and is 7.6 Å thick, with its lowest 52% of atoms held and Si outermost. In rev-vdW-DF2 it had the lowest surface energy, by only 1 to 3%, of 24 endings of 6 low-index faces that aren't polar, each in its smallest cell, at chemical potentials midway between those of the film's equilibria with its two neighbouring solids. In rev-vdW-DF2's tests of this slab with Cl, CO and an adatom, a finer k-mesh than the energies' moved an energy of adsorption by up to 0.006 eV (0.5%), a wider cell (where the site was the same) by 0.01 eV (1.0%), and more held layers by 0.03 eV (2.5%), where the percentages are of those energies' mean size.", "method": "Plane-wave PAW DFT in our DFT code. rev-vdW-DF2 made the structures and vibrations, from starts that learned potentials proposed, and r²SCAN+rVV10, optB88-vdW and RPBE are single points on those structures. optB88-vdW is close kin to rev-vdW-DF2, so their agreement shows little. RPBE has no dispersion, so it binds large fragments too weakly, to the slab and to each other. A star marks what is adsorbed. Energies are electronic, with no zero-point energy unless they say so. PET-MAD ran with D3 dispersion. The slab is Nb27Si60, with its lowest 45 atoms held, in a cell of 1.53 nm² by 25 Å, with a dipole correction. Its k-mesh is 2×2 shifted for structures and 3×3 shifted for energies, which are extrapolated from a Gaussian smearing of 0.2 eV. Each energy had a search for lower electronic states. rev-vdW-DF2's also tested for a magnet, and the other methods have spin only where it found one. In a bond or a structure the slab's atoms are marked (s) and the layer's (l), and z is from the slab's highest atom under the layer alone. Atoms count as bonded within 1.22 times the sum of their covalent radii plus 0.1 Å, and hollows of different stacking aren't told apart. Wavenumbers are with the slab held still, so by the reduced mass the stretch of a bond to one of its atoms is too low, by up to about half where that atom is much the lighter. The layer is held still too, so the stretch of a heavy atom's bond to one of its light atoms can be several times too low. The layer's copies are spectators, and whatever the equation names is added to them. Every structure has that same count, which stay whole on the slab but are arranged anew, and its energy is taken against the layer alone, as its own search arranged it, which needn't be the lowest way. What is added can squeeze the spectators into the rest of a small cell, which can cost more than on a wide face at this coverage. Only a metal atom that is added, bare or in a complex, may bond to spectators, and not if one of its ligands is their like. Any other bond to one counts as another species, and so as another step. Whether such a layer would form, or last at a process's temperature, isn't tested here.", "the_layer_alone_in_rev-vdW-DF2": {"copies_by_their_bonds": {"O to 1 Nb and 1 Si": 9, "O to 1 Si": 3}, "it_rebuilds_the_face": "It moves atoms of the slab by up to about 1.1 Å."}, "known_errors": ["Against 9 binding energies of H, O and small molecules on Ru, Rh and Ir, derived from measurements, the mean absolute error was 0.33 eV (29% of the mean size) in rev-vdW-DF2, 0.49 (43%) in r²SCAN+rVV10, 0.33 (29%) in optB88-vdW and 0.29 (25%) in RPBE. In rev-vdW-DF2, all of them were too strong. RPBE's error is mostly that of NH₃ and two alkanes, which it binds too weakly or not at all. In rev-vdW-DF2, 7 differences between them of over 0.2 eV (0.61 on average) were 25% off, and 100% had the right sign. So rev-vdW-DF2 missed our pass mark (0.2 eV and 25%, with differences under 50% off and 85% right in sign). Trends between faces are barely tested. No measured case had a halogen, a precursor or a large ligand, or was on Mo or a compound.", "That check is of clean faces. Among spectators only two values were checked, water's binding among O on Ru and CO's barrier to burning among O on Rh (with 0.44 of a layer, against the measured 0.5), and the mean absolute error was 0.18 eV (20% of the mean size) in rev-vdW-DF2, 0.33 (37%) in r²SCAN+rVV10, 0.18 (21%) in optB88-vdW and 0.27 (30%) in RPBE. These are too few for a pass.", "A lower arrangement may exist. A fragment that is no step's reactant has seldom had such a start.", "Of 161 random states and tops on covered faces, a search twice as long from another seed found one lower by over 0.1 eV for 29 (18%), by 1.12 eV at most, and only a higher one for 25. It found one for 1 of the 2 that had none.", "In 14 random cases with no spin in the narrower cells, VASP's r²SCAN+rVV10 gave the saddles' heights over their two ends within 0.008 eV of this program's on average (1.0% of their mean size), and 0.04 eV at worst."], "search": "The learned potential PET-MAD relaxed 118 starts, and then 64 changes to the lowest. Some were set aside, as it broke up (10 starts); one of the slab's atoms left its site (2 starts); it bonded to a spectator (1 start). Another learned potential relaxed the lowest again. DFT relaxed 5 of the proposed structures.", "reaction": "CH4(g) + SiH4(g) → SiH2CH3* + 1.5 H2(g)", "its_energy_eV": {"covered": {"rev-vdW-DF2": 0.56, "r²SCAN+rVV10": 0.52, "optB88-vdW": 0.7, "RPBE": 1.88, "range": "1.36 eV, 149% of their mean size (0.18 eV without RPBE)", "signs": "agree"}, "clean": {"rev-vdW-DF2": -0.85, "r²SCAN+rVV10": -0.88, "optB88-vdW": -0.64, "RPBE": -0.07}}, "rise_from_the_clean_face_eV": {"rev-vdW-DF2": 1.41, "r²SCAN+rVV10": 1.41, "optB88-vdW": 1.34, "RPBE": 1.96, "range": "0.62 eV, 41% of their mean size (0.07 eV without RPBE)", "signs": "agree"}, "in_rev-vdW-DF2": {"bonded": "Si to 2 Nb and 1 Si; H to 1 Nb", "bonded_on_the_clean_face": "Si to 2 Nb and 2 Si; H to 1 Nb (×2)", "bonds_to_the_slab_Å": {"Si5–Nb(s)": [2.64, 2.68], "Si5–Si(s)": [2.75], "H6–Nb(s)": [1.85]}, "own_bonds_Å": {"C1–H2": 1.09, "C1–H3": 1.1, "C1–H4": 1.1, "C1–Si5": 1.92, "Si5–H6": 1.69, "Si5–H7": 1.53}, "bader_charge_e": -0.44, "bader_charges_e": {"C1": -0.62, "H2": 0.0, "H3": -0.0, "H4": -0.02, "Si5": 1.44, "H6": -0.57, "H7": -0.66}, "work_function_eV": {"the_layer_alone": 2.75, "with_it": 2.81}, "wavenumbers_cm-1": "134 182 211 253 284 298 458 628 632 752 772 919 1087 1204 1396 1405 1640 1895 2951 3024 3076", "to_the_nearest_spectators_Å": ["H2–H(l) 1.87", "H4–H(l) 2.42", "H4–H(l) 2.63"], "structure_Å": "C1 0.00 0.00 1.98; H2 -0.53 -0.96 2.02; H3 -0.50 0.70 2.66; H4 1.03 -0.16 2.32; Si5 0.06 0.68 0.18; H6 1.53 -0.14 0.09; H7 0.67 2.06 0.46; Nb(s) -1.48 0.68 -1.97; Nb(s) 1.51 -0.53 -1.72; Si(s) -0.84 -1.63 -1.02; H(l) -1.90 -2.22 2.16; H(l) 1.31 -2.56 2.12; H(l) 3.64 -0.57 2.26"}, "doubts": ["Some of these results are doubtful; see the notes after them."], "notes_on_the_results": {"doubts": ["SiH2CH3*, with the layer, moves an atom of the slab by about 1.05 Å, so it doesn't simply lie on the face as that was cut.", "In rev-vdW-DF2 1 of 5 starts of SiH2CH3* didn't stay as they were. The lowest of those became SiHCH3* + H*, 0.12 eV below the given state, which may be short-lived."]}, "run_times": ["a search for a fragment's layers with the learned potential PET-MAD (197 atoms): 9,747 s on 16 vCPUs (AMD EPYC).", "anneals by molecular dynamics, and relaxations with a learned potential, and not DFT (147 atoms): 68 s on one shared H100.", "relaxations with a learned potential, and not DFT, 2 runs (147 to 154 atoms): 2 s each on one shared H100.", "rev-vdW-DF2 relaxation of a slab in our DFT code, 10 runs (147 to 154 atoms): 166 to 1,028 s each on 16 vCPUs (AMD EPYC, Intel Xeon).", "rev-vdW-DF2 single point on a slab in our DFT code, with a search for lower electronic states, 3 runs (147 to 154 atoms): 52 to 472 s each on 16 vCPUs (AMD EPYC, Intel Xeon).", "a search for a fragment's poses with the learned potential PET-MAD (94 atoms): 184 s on 16 vCPUs (AMD EPYC).", "a search for a fragment's poses among spectators with the learned potential PET-MAD (154 atoms): 1,409 s on 16 vCPUs (Intel Xeon).", "r²SCAN+rVV10 single point on a slab in our DFT code, with a search for lower electronic states, 2 runs (147 to 154 atoms): 360 to 388 s each on 16 vCPUs (AMD EPYC, Intel Xeon).", "optB88-vdW single point on a slab in our DFT code, with a search for lower electronic states, 2 runs (147 to 154 atoms): 71 to 86 s each on 16 vCPUs (AMD EPYC).", "RPBE single point on a slab in our DFT code, with a search for lower electronic states, 2 runs (147 to 154 atoms): 59 to 70 s each on 16 vCPUs (AMD EPYC).", "rev-vdW-DF2 force constants of an adsorbate by finite differences in our DFT code, 2 runs (154 atoms): 383 to 642 s each on 16 vCPUs (Intel Xeon)."]}